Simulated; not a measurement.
{"formula": "Ba3CdTa2O9", "space_group": "P-3m1", "property": "phonon spectrum", "method": {"name": "harmonic phonons by finite displacements in r²SCAN", "program": "Our DFT code for the forces and phonopy 4.13 for the interpolation, with our own scripts for the force constants and sums", "known_error": "In our tests of r²SCAN, 11 of 136 crystals with a measured structure had an imaginary mode, and in 7 crystals whose lowest mode was at 20i to 73i cm⁻¹, VASP's lay within 9 cm⁻¹ of it."}, "notes": ["The force constants are from frozen waves at 4 distinct wavevectors, on a superlattice that is at least 11 Å across.", "The LO–TO splitting is from Born charges and ε∞ found by perturbation theory in our DFT code with r²SCAN.", "The optical frequencies at Γ are without the shift of the longitudinal modes.", "The zone's boundary is listed only where a wave doubles the cell.", "The dispersion's lines are in the reciprocal axes of the conventional cell, and run from Γ up to the wave that doubles the primitive cell. A point with * is interpolated, which is least sure for the lowest branches, and can make a real mode imaginary. At ζ = 0 the longitudinal modes have their shift for that direction.", "A negative frequency is an imaginary one.", "The values leave out spin–orbit coupling.", "The remaining notes are on the crystal's structure and ground state.", "In a wide-gap oxide of Ti, V, Nb, Ta, Mo or W, the gap in r²SCAN is typically 0 to 15% below the measured edge of absorption, by our tests.", "With spin–orbit coupling a gap in r²SCAN is usually too narrow, so it needn't be nearer the real one than the gap without."], "caution": "Some of these results are doubtful; see the notes after them.", "values": {"has_imaginary_modes": true, "most_imaginary_frequency_cm-1": -36, "most_imaginary_at": "A", "highest_frequency_cm-1": 845, "optical_frequencies_at_gamma_cm-1": [72, 86, 86, 86, 86, 88, 88, 103, 103, 103, 110, 115, 115, 120, 120, 153, 153, 172, 194, 194, 199, 225, 225, 235, 235, 240, 263, 341, 341, 394, 394, 397, 407, 512, 512, 561, 594, 594, 642, 642, 825, 829], "highest_longitudinal_frequency_at_gamma_cm-1": 835, "frequencies_at_zone_boundary_cm-1": {"A": [-36, -29, -29, 59, 59, 65, 65, 86, 99, 99, 102, 108, 120, 120, 120, 124, 124, 138, 139, 166, 166, 188, 188, 215, 238, 243, 243, 255, 255, 318, 318, 389, 398, 398, 400, 413, 506, 506, 600, 600, 641, 641, 701, 809, 845], "M": [68, 70, 72, 77, 78, 81, 84, 84, 87, 100, 107, 116, 125, 130, 147, 149, 151, 153, 168, 179, 188, 201, 205, 208, 221, 248, 289, 291, 319, 321, 341, 342, 356, 407, 411, 431, 498, 514, 523, 604, 637, 652, 762, 807, 815], "L": [74, 78, 78, 79, 83, 83, 87, 90, 90, 93, 109, 125, 126, 134, 134, 147, 158, 169, 172, 177, 180, 191, 198, 211, 215, 258, 259, 284, 303, 322, 349, 353, 360, 403, 407, 427, 500, 506, 540, 594, 642, 656, 748, 807, 818]}, "dispersion_cm-1": {"(ζ, 0, 0)": {"ζ = 0": [0, 0, 0, 72, 86, 86, 86, 86, 88, 96, 103, 103, 110, 110, 115, 120, 120, 122, 153, 172, 178, 194, 199, 214, 225, 235, 235, 240, 263, 341, 341, 393, 394, 396, 397, 407, 512, 556, 561, 594, 594, 642, 735, 825, 829], "ζ = 1/4*": [45, 48, 74, 80, 82, 83, 85, 90, 92, 94, 106, 110, 117, 121, 125, 126, 145, 157, 158, 162, 175, 196, 204, 210, 223, 239, 245, 283, 284, 333, 335, 367, 384, 402, 408, 419, 506, 531, 540, 598, 628, 641, 747, 819, 822], "ζ = 1/2": [68, 70, 72, 77, 78, 81, 84, 84, 87, 100, 107, 116, 125, 130, 147, 149, 151, 153, 168, 179, 188, 201, 205, 208, 221, 248, 289, 291, 319, 321, 341, 342, 356, 407, 411, 431, 498, 514, 523, 604, 637, 652, 762, 807, 815]}, "(ζ, ζ, 0)": {"ζ = 0": [0, 0, 0, 72, 86, 86, 86, 86, 88, 96, 103, 103, 110, 110, 115, 120, 120, 122, 153, 172, 178, 194, 199, 214, 225, 235, 235, 240, 263, 341, 341, 393, 394, 396, 397, 407, 512, 556, 561, 594, 594, 642, 735, 825, 829], "ζ = 1/3*": [73, 74, 74, 78, 78, 82, 89, 94, 94, 101, 106, 106, 125, 125, 130, 156, 162, 162, 174, 174, 186, 208, 208, 217, 236, 289, 289, 292, 320, 320, 323, 333, 333, 415, 415, 428, 497, 521, 521, 611, 611, 660, 772, 808, 808], "ζ = 1/2": [68, 70, 72, 77, 78, 81, 84, 84, 87, 100, 107, 116, 125, 130, 147, 149, 151, 153, 168, 179, 188, 201, 205, 208, 221, 248, 289, 291, 319, 321, 341, 342, 356, 407, 411, 431, 498, 514, 523, 604, 637, 652, 762, 807, 815]}, "(0, 0, ζ)": {"ζ = 0": [0, 0, 0, 72, 86, 86, 86, 88, 88, 91, 103, 103, 110, 115, 115, 120, 120, 122, 153, 153, 194, 194, 197, 199, 225, 225, 235, 235, 240, 341, 341, 393, 394, 394, 397, 411, 512, 512, 594, 594, 642, 642, 695, 825, 835], "ζ = 1/4*": [32, 32, 34, 57, 57, 61, 81, 81, 89, 97, 97, 97, 114, 114, 119, 129, 130, 130, 158, 158, 171, 192, 192, 211, 236, 236, 239, 241, 241, 331, 331, 392, 396, 396, 397, 413, 509, 509, 597, 597, 642, 642, 698, 816, 841], "ζ = 1/2": [-36, -29, -29, 59, 59, 65, 65, 86, 99, 99, 102, 108, 120, 120, 120, 124, 124, 138, 139, 166, 166, 188, 188, 215, 238, 243, 243, 255, 255, 318, 318, 389, 398, 398, 400, 413, 506, 506, 600, 600, 641, 641, 701, 809, 845]}}, "density_of_states": {"bin_width_cm-1": 50, "percent_of_modes": [1, 21, 15, 12, 8, 6, 6, 4, 6, 0, 6, 2, 5, 1, 1, 1, 4], "percent_imaginary": "<0.1"}, "mean_frequency_cm-1": null, "zero_point_energy_meV_per_atom": null, "vibrational_entropy_J_per_K_mol_atoms": null, "isochoric_heat_capacity_J_per_K_mol_atoms": null}, "structure": {"cell": {"a": 5.885, "c": 7.273}, "sites": [["Ba", "1a", 0, 0, 0], ["Ba", "2d", "1/3", "2/3", 0.3369], ["Cd", "1b", 0, 0, 0.5], ["Ta", "2d", "1/3", "2/3", 0.832], ["O", "3e", 0.5, 0, 0], ["O", "6i", 0.1767, 0.8233, 0.6864]], "relaxed_in": "r²SCAN", "starting_structure": "a calculated one from the Materials Project"}, "ground_state": {"method": "r²SCAN", "program": "our DFT code", "energy_above_hull_meV_per_atom": 0, "magnetic_order": "none"}, "notes_on_the_results": {"notes": ["There are imaginary modes at 1 of the 4 wavevectors that were calculated. The lowest calculated mode is 36i cm⁻¹ at A. It has 100% of its kinetic energy on O, and moves the atoms mostly perpendicular to c. O moves furthest. So the crystal would distort at 0 K, unless zero-point motion prevents it. Heat can make such a structure stable, which harmonic phonons can't show.", "The sums over the modes don't count as values, since they need every mode to be real. With every imaginary mode taken as a real one of the same size, the sums over the zone give a mean frequency of 283 cm⁻¹, a zero-point energy of 52.6 meV per atom, and at 298 K an entropy of 26.8 and a heat capacity of 20.6 J/(K·mol of atoms). The lowest gap in the spectrum runs from 431 to 497 cm⁻¹."]}, "run_times": {"this_property": ["Our DFT code, r²SCAN single point, 17 runs (15 atoms, 4×4×4 k-mesh): 11 to 23 s each on 4 vCPUs (AMD EPYC), summing to 5.7 min.", "Our DFT code, r²SCAN single point, 36 runs (30 atoms, 32 k-points): 13 to 18 s each on 16 vCPUs (AMD EPYC), summing to 9.0 min.", "Our DFT code, r²SCAN DFPT permittivity and Born charges with their ground state (15 atoms, 4×4×4 k-mesh, further k-points of its own for the field's response): 13 s on 16 vCPUs (AMD EPYC).", "phonopy, phonon spectrum and thermal properties from given force constants (15 atoms): 4 s on 4 vCPUs (AMD EPYC).", "phonopy, phonon density of states from given force constants (15 atoms): 3 s on 4 vCPUs (AMD EPYC).", "phonopy, phonon dispersion from given force constants (15 atoms): 2 s on 4 vCPUs (AMD EPYC).", "Together these used 2.9 vCPU-hours."]}}